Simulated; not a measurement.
{"formula": "Pu2TeF4", "space_group": "R-3m", "property": "band gap", "method": {"name": "HSE06, without phonons or spin–orbit coupling", "program": "dft", "known_error": "We have no test on such magnets, and in our tests on four magnetic dioxides of actinides HSE06 missed the measured gap by 0.3 eV on average."}, "notes": ["HSE06 with spin–orbit coupling isn't set up here for magnets.", "Spin–orbit coupling, which is left out, splits a partly filled f shell, and may change this gap markedly.", "The remaining notes are on the crystal's structure and ground state.", "A partly filled 5f shell has several states in r²SCAN, and a calculation can end in one that is up to 0.1 eV per atom above the lowest, with another gap and another ranking of the magnetic orders. In our tests, r²SCAN's volumes for metals with moments on plutonium ran from 6% too small to 10% too large.", "The ground state's moments on plutonium are the spins alone, without the orbital moments that spin–orbit coupling brings. The real moments on plutonium, and their order, may be quite different, and in many such metals they vanish.", "DFT can miss strong correlation in the 5f bands of plutonium, so the real states at the Fermi level may be quite different.", "Without a U, r²SCAN can turn an insulating oxide or halide with moments into a metal.", "r²SCAN can give a metal moments that are too large, or that the real one lacks, and can choose the wrong order."], "caution": "The crystal's structure or ground state is in some doubt; see the notes after the results.", "values": {"band_gap_eV": 1.36, "gap_type": "direct", "valence_top_at": "Γ", "conduction_bottom_at": "Γ", "least_direct_gap_eV": 1.36, "band_gap_with_spin_orbit_eV": null}, "structure": {"cell": {"a": 4.161, "c": 23.983}, "sites": [["Pu", "6c", 0, 0, 0.2386], ["Te", "3a", 0, 0, 0], ["F", "6c", 0, 0, 0.1399], ["F", "6c", 0, 0, 0.4364]], "relaxed_in": "r²SCAN", "starting_structure": "a calculated one from the Alexandria database"}, "ground_state": {"method": "r²SCAN", "program": "dft", "energy_above_hull_meV_per_atom": 13, "band_gap_eV": 0.0, "band_gap_with_spin_orbit_eV": 0.0, "magnetic_order": "ferromagnetic", "kind_of_order_is_decided_in_this_method": false}, "notes_on_the_results": {"notes": ["Both edges belong to the majority spin.", "The structure was relaxed as a metal's, since r²SCAN leaves it no gap.", "The remaining notes are on the crystal's structure and ground state.", "The magnetic order is undecided, since the lowest states are too close to rank with confidence.", "Spin–orbit coupling takes the ground state's density of states at the Fermi level from 0.11 to 0.31 per eV per atom."]}, "run_times": {"this_property": ["HSE06 single point with band energies, 2 runs (7 atoms, 144 k-points, bands at 5 k-points, spin-polarised): 3.7 to 23 min each on 16 vCPUs (Intel Xeon).", "PBEsol+U single point, 2 runs (7 atoms, 24 k-points, spin-polarised): 12 to 56 s each on 4 vCPUs (Intel Xeon).", "PBEsol+U search for the lowest filling of the orbitals (7 atoms, 24 k-points, spin-polarised, light settings): 91 s on 4 vCPUs (Intel Xeon).", "Together these used 7.3 vCPU-hours."]}}